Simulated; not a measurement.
{"property": "binding of a point defect to a dislocation", "host": "GaN", "host_structure": "wurtzite", "dislocation": "threading edge (a-type) dislocation", "burgers_vector": "1/3⟨11-20⟩, 3.18 Å long", "line": "[0001]", "glide_plane": "{1-100}", "form": "8 ring (rings as seen along the line), which in r²SCAN lies 0.12 eV/Å above the lowest form found", "defect": "Cd in place of Ga", "series": ["Substitutes for Ga, and its vacancy, at the threading edge (a-type) dislocation (8 ring) in GaN, by defect", "Cd in place of Ga at the dislocations of GaN, by dislocation"], "definition": "The defect's energy in the perfect crystal less that at its best place found at the core, each over the same cell without it, so that a positive value means attraction. The defect is defined by the atoms added and removed, and may take any shape. The main value has the Fermi level at the middle of each method's own gap, and on each side the charge that HSE06 makes stable there, among those found. The cores' own bands keep their filling.", "cell": "A periodic cell of 680 atoms, 10.4 Å long along the line, has two straight dislocations of opposite sign. Each lies 18 Å from the nearest other, and the cell was strained to cancel its mean stress, except along the line. One dislocation takes the defect.", "method": "Plane-wave PAW DFT in our DFT code, at 0 K, with no vibrations or spin–orbit coupling. Every run has a cutoff of 330 eV (the middle of its fade, and below the program's default for many elements) and Gaussian smearing of 0.01 eV. r²SCAN relaxed the structures, at its own lattice. The values in HSE06 and a dielectric-dependent r²SCAN hybrid (18.4% exact exchange, which is 1/ε∞ in r²SCAN) are single points on those. Each supercell's energy follows our DFT code's search for lower electronic states, magnetic ones included. The reference is a perfect supercell of 672 atoms with the same length along the line. Forces are under 0.02 eV/Å, at the k-point (¼, ¼, ¼). Charged cells have Kumagai and Oba's correction, with r²SCAN's static permittivity (a mean of 9.9), and the two cells are aligned by the potential at the atoms farthest from the cores. A charge counts only where our own test finds its carriers bound to the defect, and not spread through the cell or along a core. A carrier that only a hybrid's own relaxation would trap is missed.", "search": "At the core the learned potential PET-MAD made 61 relaxations, from unlike sites and from random leaps. At each charge of the main search another learned potential relaxed 41 starts. DFT relaxed 19 structures: the lowest of those and some sites picked for their strain or bonding, and at other charges its own lowest and some with a bond opened. The perfect crystal was searched likewise, with 6 in DFT.", "known_errors": "This kind of calculation missed its small check against measurements. In Si, r²SCAN binds neutral O 44% and neutral B 90% more strongly than measured, and neutral Au 53% more weakly, though measurements average over sites. A weaker check of sites, mostly against images of nitride alloys, passed with 9 of 10: in eight cases in GaN, AlN and diamond (four from one experiment) r²SCAN puts the solute on the observed side of the core, as its size alone would, and in GaN it picks the dislocation that gathers more Al, but not the one that gathers more Mg. Binding energies in other hosts, and the charge levels, are unchecked. In 15 repeats, a cell with 1.8 times the atoms changed r²SCAN's binding by 0.025 eV (3%) on average, and by up to 0.08 eV (20%) for a charged dopant in GaAs. In 5, a longer line changed it by 0.016 eV (1%) on average. In 29 random cases, two searches from different seeds, one twice as wide and neither with exchanges of atoms, gave main values within 0.05 eV in 25. For a vacancy and an interstitial in SiC they differed by 0.6 and 0.7 eV (19 and 66%). In 6 cases the energy at some charge differed by over 0.1 eV, so the other charges and the levels are less sure. On 67 bindings in 14 semiconductors, r²SCAN in VASP differed by 0.024 eV (2%) on average, and at most by 0.18 eV (43%), for Cu in InP. That leaves out five in which VASP ended in another spin state, and those in which it gave no value. In 58 tests of r²SCAN, PBEsol and RPBE on small cells, these settings gave forces within 0.5% of those at 600 eV with the default cores.", "doubts": ["Some of these results are doubtful; see the notes after them."], "charge": {"at_the_core": -1, "in_the_perfect_crystal": -1}, "binding_energy_eV": {"r²SCAN": 2.0, "HSE06": 1.99, "dielectric-dependent r²SCAN hybrid": 2.08}, "by_charge": {"+3": {"r²SCAN at the core": "leaves holes in a band", "r²SCAN in the perfect crystal": "leaves holes in a band"}, "+1": {"r²SCAN at the core": "3 N at 2.19 Å, 0.0 μB, but not stable while the clean core is neutral, so the core itself may hold these carriers", "r²SCAN in the perfect crystal": "4 N at 2.16–2.18 Å, 2.0 μB"}, "0": {"r²SCAN at the core": "4 N at 2.24–2.53 Å, 1.0 μB", "r²SCAN in the perfect crystal": "4 N at 2.16–2.20 Å, 1.0 μB", "binding_eV": {"r²SCAN": 2.5, "HSE06": 2.75}}, "−1": {"r²SCAN at the core": "4 N at 2.27–2.38 Å, 0.0 μB", "r²SCAN in the perfect crystal": "4 N at 2.18 Å, 0.0 μB", "binding_eV": {"r²SCAN": 2.0, "HSE06": 1.99}}}, "charge_levels": {"about": "Transitions between the charges that count, in eV above the perfect crystal's valence edge, so with no shallow, hydrogen-like ones. HSE06 has only the charges that r²SCAN makes stable in or near its gap, at the core or in the crystal. The core's are given only within the window in which the clean core stays neutral, as judged by the clean array's bands and by opening or forming a bond to trap two carriers, with like trials of one. Here it's narrowed by a deeper trap, which separate runs found by relaxing a guest's charged form without the guest.", "r²SCAN": {"crystal's_gap": 2.37, "in_the_perfect_crystal": {"0/−1": 0.22}, "window": [0.5, 2.03], "binding_eV_with_the_Fermi_level_at_the_window's_ends": [2.22, 2.0]}, "HSE06": {"crystal's_gap": 3.21, "in_the_perfect_crystal": {"0/−1": 0.4}, "window": [0.65, 2.76], "binding_eV_with_the_Fermi_level_at_the_window's_ends": [2.5, 1.99]}}, "by_place": {"about": "r²SCAN's binding at each unlike place that it relaxed, with the charge −1 there and in the perfect crystal.", "columns": ["x from the core's middle (Å)", "y", "the clean site's volume (% over the crystal's)", "nearest atoms", "binding (eV)"], "rows": [[-0.1, 2.3, 15.6, "4 N at 2.27–2.38 Å", 2.0], [1.6, 1.6, 10.7, "5 N at 2.32–2.56 Å", 1.85], [-0.1, 2.3, 15.6, "4 N at 2.27–2.47 Å", 1.75], [-1.8, 1.6, 10.4, "5 N at 2.30–2.60 Å", 1.73], [3.3, 2.4, 4.4, "4 N at 2.24–2.58 Å", 1.36], [0.2, 0.1, 6.8, "4 N + 1 Ga at 2.22–2.71 Å", 0.83], [-0.1, 4.3, 7.7, "4 N at 2.22–2.25 Å", 0.79], [-12.0, 0.3, -1.0, "4 N at 2.17–2.19 Å", -0.1, "between the dislocations"], [1.3, -1.4, -8.3, "4 N at 2.12–2.19 Å", -0.79]]}, "structures_in_r²SCAN": {"about": "Of the main states. Atoms are given in Å from the guest, with z along the line, and at the core y normal to {1-100}. The crystal's nearest neighbours are 1.95 Å apart. A Löwdin charge depends on its basis, and suits only a comparison of the two places.", "clean_core": {"period_ang": 5.18, "in_5.18_ang_of_line": {"rings_of_3_4_5_or_7_atoms": {}, "atoms_without_their_four_usual_neighbours": {"Ga bonded to 3 N": 1, "N bonded to 3 Ga": 1}}, "shortest_and_longest_bonds_ang": {"Ga–N": [1.82, 2.22]}, "least_and_greatest_bond_angle_deg": [90, 129]}, "at_the_core": {"ang_from_the_core's_middle": 2.3, "side": "away from the extra half-plane (stretched)", "clean_site's_Voronoi_volume_percent_over_the_crystal's": 15.6, "clean_site's_neighbours": {"N": 4}, "electron's_potential_energy_at_the_clean_site_over_the_far_atoms'_eV": -0.58, "nearest_atoms": "4 N at 2.27–2.38 Å", "ang_off_its_site": 0.15, "host_atoms_that_moved_over_0.3_bonds": 0, "Lowdin_charge_e": 1.49, "moment_added_to_the_cell_muB": 0.0, "charge_correction_eV": 0.05, "atoms": ["Cd 0.00 0.00 0.00", "N -0.01 2.19 -0.62", "N 0.00 0.08 2.27", "N -2.16 -0.75 -0.63", "N 2.16 -0.78 -0.64", "Ga 0.02 -3.01 0.15", "N -0.03 0.13 -3.12", "Ga -0.01 2.01 -2.54", "Ga 0.00 1.97 2.66", "Ga -1.90 -0.70 2.64", "Ga 1.90 -0.73 2.64", "Ga -2.01 -0.71 -2.57", "Ga 2.03 -0.75 -2.57", "N 0.02 -2.75 1.95", "Ga 1.69 2.93 0.04", "Ga -1.69 2.95 0.04"]}, "in_the_perfect_crystal": {"nearest_atoms": "4 N at 2.18 Å", "ang_off_its_site": 0.01, "host_atoms_that_moved_over_0.3_bonds": 0, "Lowdin_charge_e": 1.54, "moment_added_to_the_cell_muB": 0.0, "charge_correction_eV": 0.06, "atoms": ["Cd 0.00 0.00 0.00", "N 0.00 0.00 2.18", "N 1.79 -1.03 -0.72", "N 0.00 2.06 -0.72", "N -1.79 -1.03 -0.72", "Ga 0.00 1.86 -2.61", "Ga -1.61 -0.93 -2.61", "Ga 1.61 -0.93 -2.61", "Ga 1.60 -0.92 2.62", "Ga 0.00 1.84 2.62", "Ga -1.60 -0.92 2.62", "Ga 1.59 2.79 -0.01", "Ga -1.59 2.79 -0.01", "Ga -3.21 -0.02 -0.01", "Ga 3.21 -0.02 -0.01", "Ga 1.62 -2.77 -0.01", "Ga -1.62 -2.78 -0.01", "N 0.00 0.00 -3.22"]}}, "notes_on_the_results": {"doubts": ["With the guest replaced by Ga again, the dislocation relaxed up to 0.41 eV below the clean cell in r²SCAN. In every method such a fall is taken off the binding of each state whose core has changed in that way, which the main one's hasn't. A state that is only about halfway there is unsure by the whole fall, and a level includes any difference between its two charges' falls."]}, "run_times": ["r²SCAN relaxation of the host alone in the dipole's cell, with a search for lower electronic states, in our DFT code (680 atoms): 1,029 s on 32 vCPUs (AMD EPYC).", "a search of a defect's sites and shapes, with the learned potential PET-MAD, 2 runs (672 to 680 atoms): 169 to 342 s each on 16 vCPUs (AMD EPYC).", "r²SCAN relaxation of the defect in the dipole's cell, with a search for lower electronic states, in our DFT code, 19 runs (680 atoms): 39 to 281 s each on one H100.", "relaxations with a learned potential, and not DFT, 8 runs (672 to 680 atoms): 6 to 18 s each on one shared H100.", "r²SCAN relaxation of the host after the guest has left, in the dipole's cell, with a search for lower electronic states, in our DFT code, 6 runs (680 atoms): 40 to 53 s each on one H100.", "HSE06 single point of the defect in the dipole's cell, with a search for lower electronic states, in our DFT code, 3 runs (680 atoms): 87 to 97 s each on one H100.", "HSE06 single point of the host alone in the dipole's cell, with a search for lower electronic states, in our DFT code (680 atoms): 77 s on one H200.", "HSE06 single point of the host after the guest has left, in the dipole's cell, with a search for lower electronic states, in our DFT code (680 atoms): 85 s on one H100.", "r²SCAN relaxation of carriers that the clean core traps, in the dipole's cell, with a search for lower electronic states, in our DFT code, 2 runs (680 atoms): 3,060 to 13,334 s each on 32 vCPUs (AMD EPYC).", "r²SCAN relaxation of carriers that the clean core traps, in the dipole's cell, with a search for lower electronic states, in our DFT code, 7 runs (680 atoms): 47 to 89 s each on one H100.", "HSE06 single point of carriers that the clean core traps, in the dipole's cell, with a search for lower electronic states, in our DFT code (680 atoms): 86 s on one H100.", "dielectric-dependent r²SCAN hybrid single point of the defect in the dipole's cell, with a search for lower electronic states, in our DFT code (680 atoms): 111 s on one H100.", "dielectric-dependent r²SCAN hybrid single point of the host alone in the dipole's cell, with a search for lower electronic states, in our DFT code (680 atoms): 110 s on one H100.", "r²SCAN relaxation of the host alone in the perfect supercell, with a search for lower electronic states, in our DFT code (672 atoms): 531 s on 32 vCPUs (AMD EPYC).", "r²SCAN relaxation of the defect in the perfect supercell, with a search for lower electronic states, in our DFT code, 6 runs (672 atoms): 38 to 308 s each on one H100.", "HSE06 single point of the defect in the perfect supercell, with a search for lower electronic states, in our DFT code, 3 runs (672 atoms): 82 to 121 s each on one H100.", "HSE06 single point of the host alone in the perfect supercell, with a search for lower electronic states, in our DFT code (672 atoms): 81 s on one H100.", "dielectric-dependent r²SCAN hybrid single point of the defect in the perfect supercell, with a search for lower electronic states, in our DFT code (672 atoms): 106 s on one H100.", "dielectric-dependent r²SCAN hybrid single point of the host alone in the perfect supercell, with a search for lower electronic states, in our DFT code (672 atoms): 99 s on one H200."]}